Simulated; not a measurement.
{"formula": "C6H6MnO6S", "space_group": "Pnma", "property": "orbital make-up of the electronic states", "method": {"name": "r²SCAN+rVV10, with Löwdin's projections of the states", "program": "our DFT code", "known_error": "In our tests on 61 crystals, our DFT code and VASP agreed within 0.05 eV on a centre and 1 point on a share nine times in ten, but another choice of orbitals often changes a share by 10 to 60% of itself, and typically moves a centre by 0.1 eV, or by 0.3 for an early metal's d and 0.7 for a metal's p."}, "notes": ["Our DFT code projects the states on free atoms' orbitals, made orthogonal by Löwdin's method, and our own script averages over energy, so counts and shares are approximate.", "A shell's centre is the mean energy of the middle 80% of its filled states, over all its element's atoms, and its marks are the means around their 10% and 90% points. Its count includes its share of the bonds, so a formally empty shell has one too.", "What a shell has below the lowest energy that is counted, as in the 2s bands of N, O and F, is left out, so its count can be short.", "Energies are from the valence-band top, and states are counted down to −12 eV. A shell may have gaps between its marks, so its centre is a mean and needn't be a level. Weight in a distant band can pull a mark far out, and the centre too.", "The shares of the highest filled and the lowest empty state are means over any states that are degenerate with them. Those within 0.3 eV can differ, since a flatter band nearby can outweigh that state.", "The rest of the states lies in shells that aren't named, such as most elements' outer s, or in no orbital, as between the atoms. Most metals' empty p shells aren't projected on, so their neighbours' counts and shares take in part of that weight.", "The remaining notes are on the crystal's structure and ground state.", "Without a U, the gap in r²SCAN+rVV10 of a compound with moments on an open d shell can be several times too narrow.", "r²SCAN+rVV10 can choose the wrong magnetic order, or give one to a crystal that really has none."], "structure": {"cell": {"a": 7.032, "b": 17.912, "c": 6.869}, "sites": [["Mn", "4a", 0, 0, 0], ["H", "8d", 0.0907, 0.0644, 0.3641], ["H", "8d", 0.1085, 0.5282, 0.6486], ["H", "8d", 0.2119, 0.6763, 0.8414], ["C", "8d", 0.2125, 0.1034, 0.7088], ["C", "8d", 0.2364, 0.7109, 0.9682], ["C", "8d", 0.2315, 0.1817, 0.6521], ["O", "8d", 0.0179, 0.5584, 0.7236], ["O", "8d", 0.1694, 0.0881, 0.8818], ["O", "8d", 0.2625, 0.5536, 0.0762], ["S", "4c", 0.2033, 0.25, 0.8243]], "relaxed_in": "r²SCAN+rVV10", "starting_structure": "a measured one from the Crystallography Open Database"}, "values": {"filled_shells": {"Mn 3d": {"electrons_per_atom": 5.2, "centre_eV": -1.65, "lower_mark_eV": -4.9, "upper_mark_eV": -0.1}, "H 1s": {"electrons_per_atom": 0.5, "centre_eV": -7.83, "lower_mark_eV": -9.9, "upper_mark_eV": -4.9}, "C 2p": {"electrons_per_atom": 2.3, "centre_eV": -5.72, "lower_mark_eV": -9.4, "upper_mark_eV": -1.8}, "O 2p": {"electrons_per_atom": 4.8, "centre_eV": -5.09, "lower_mark_eV": -8.9, "upper_mark_eV": -2.4}, "S 3p": {"electrons_per_atom": 3.7, "centre_eV": -4.16, "lower_mark_eV": -8.1, "upper_mark_eV": -1.8}}, "shares_within_0.3_eV_of_the_valence_band_top_percent": {"Mn 3d": 66, "O 2p": 23, "C 2p": 6, "the rest": 4}, "shares_within_0.3_eV_of_the_conduction_band_bottom_percent": {"C 2p": 55, "O 2p": 22, "S 3p": 15, "Mn 3d": 3, "H 1s": 1, "the rest": 4}, "shares_of_the_highest_filled_state_percent": {"Mn 3d": 67, "O 2p": 26, "C 2p": 3, "the rest": 5}, "shares_of_the_lowest_empty_state_percent": {"C 2p": 51, "O 2p": 22, "S 3p": 16, "Mn 3d": 4, "H 1s": 1, "the rest": 6}}, "ground_state": {"method": "r²SCAN+rVV10", "program": "our DFT code", "energy_above_hull_meV_per_atom": 133, "magnetic_order": "antiferromagnetic"}, "run_times": {"this_property": ["Our DFT code, r²SCAN+rVV10 single point with density of states (80 atoms, 48 k-points, 256-point k-mesh for the density of states, spin-polarised): 7.7 min on 16 vCPUs (AMD EPYC)."]}}